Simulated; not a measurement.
{"formula": "AgGa4Sn", "space_group": "C2/m", "property": "Mössbauer parameters", "of": {"nucleus": "119Sn"}, "method": {"name": "r²SCAN", "program": "dft", "known_error": "In our tests its isomer shifts missed 27 measured ones by 0.12 mm/s on average, and its splittings were typically a quarter off, and too large for tin(II)."}, "notes": ["The parameters are for atoms at rest. Velocities are for the γ ray of 23.87 keV. The splitting has the sign of eQVzz, for the excited level's tabulated quadrupole moment Q of −132 mb (Stone, IAEA, INDC(NDS)-0833, 2021).", "The isomer shift is against CaSnO₃ or SnO₂, from the density at the nucleus by a straight line that is fitted to the measured shifts of 27 sites. How well it ranks similar crystals hasn't been tested.", "Spin–orbit coupling is left out, which can move the gradients at and beside Sn. In our tests it moved some heavy elements' by next to nothing, and Bi's in Bi₂Se₃ by over half.", "The remaining notes are on the crystal's structure and ground state.", "r²SCAN puts grey tin, the reference for Sn, about 0.1 eV per atom too far below white tin, the metal (against the real difference in Mehl et al., arXiv:2010.07168). So a metal's formation energy can be about 0.1 eV too high for each Sn atom, as our fit to measured intermetallics also finds, with a wide scatter. That changes its energy above the hull only where elemental Sn is a competing phase."], "structure": {"cell": {"a": 6.942, "b": 5.033, "c": 7.128, "beta": 91.67}, "sites": [["Ag", "2a", 0, 0, 0], ["Ga", "4i", 0.123, 0, 0.3486], ["Ga", "4i", 0.3516, 0, 0.8786], ["Sn", "2d", 0, 0.5, 0.5]], "relaxed_in": "r²SCAN", "starting_structure": "a calculated one from the Alexandria database"}, "values": {"sites": {"Sn": {"isomer_shift_mm_per_s": 2.11, "quadrupole_splitting_mm_per_s": 0.55, "Vzz_1e21_V_per_m2": -6.2, "asymmetry": 0.67, "Vzz_axis": "towards a neighbouring Ga"}}}, "ground_state": {"method": "r²SCAN", "program": "dft", "energy_above_hull_meV_per_atom": 132, "magnetic_order": "none"}, "notes_on_the_results": {"notes": ["By Löwdin's projections, Sn's valence shell holds 1.26 s and 2.52 p electrons, of which the p orbital along the axis of Vzz holds 0.90 electrons, and the two across it 0.81 each on average. These counts move charge from anions to cations, so they compare only between sites with like neighbours, and to about 0.03 electron. In our tests an imbalance of under 0.2 electron followed the gradient poorly. In a few test crystals an s electron was worth about +3.6 mm/s of shift, and a p electron −0.4."]}, "run_times": {"this_property": ["r²SCAN single point with electric field gradients, 2 runs (6 atoms): 15 s (1,575 k-points) and 24 s (3,249 k-points) on 16 vCPUs (AMD EPYC).", "r²SCAN single point (6 atoms, 768 k-points): 36 s on 4 vCPUs (AMD EPYC).", "Together these used 13 vCPU-minutes."]}}